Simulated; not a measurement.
{"material": "amorphous BaSiO₃ on Si", "family": "amorphous insulators on silicon, germanium and other cubic channels", "design": {"channel": "Si", "host": "Ba", "guest": "Si", "share": 0.5, "nitrogen": 0}, "what": "one periodic stack of amorphous BaSiO₃ and Si(001), with two interfaces", "formula": "Ba23O85Si111", "method": "A stack is periodic, with two abrupt interfaces on Si(001), and has no native oxide, interlayer, hydrogen or fixed charge. The insulator has just enough extra anions to take the electrons of the faces' cut bonds. The insulator was melted and quenched between the faces by the learned potential PET-MAD, with every mass set to 25 u, under restraints that keep the channel whole, its back bonds free of anions, the anions apart and the film unpolarised. Then r²SCAN relaxed it for up to about eight steps at one k-point, with the channel's inner planes held, and lined up the two sides by the potentials at their atoms. The insulator's edges are medians over 6 cells of the glass alone, which PET-MAD quenched and r²SCAN relaxed. They are from PBE0 with 1/ε∞ of exact exchange, in one snapshot of PET-MAD's zero-point and 300 K vibrations. The channel's edges are HSE06's at r²SCAN's lattice, with the valence edge raised as spin–orbit coupling raises r²SCAN's. The code is our DFT code, but for the channel's lattice and spin–orbit shift and the glass's ε∞, which are VASP's.", "check_against_measurements": {"summary": "This method failed its check, against internal photoemission from one group on 12 channels and photoemission from seven groups on silicon. Between channels, a change in the insulator's conduction edge over the channel's valence edge was 0.68 eV off (root mean square), where 0.5 was allowed and predicting no change gives 0.70. A change of insulator was 0.69 eV off for electrons, against 0.64, and 0.87 for holes, against 0.92. Without silica, both were about twice as far off as predicting no change. Against internal photoemission, the conduction edges of insulators other than silica lay 0.5 eV too low on silicon, on average, and 0.5 eV too high on germanium. Barriers for holes were 0.7 eV too high on average, and Al₂O₃'s and HfO₂'s on silicon 0.9 to 2.3 eV too high. Nine of the alloy channels weren't compared, SiGe among them. The channel's gap, which the barrier for electrons subtracts, is unchecked, as are the density, the permittivity and the bonds.", "properties": {}}, "caveats": ["The potential feels no long-range field, and it sets where the ions near the interface end up, and so the interface's dipole. Melting eight pairs again in r²SCAN moved their mean barriers by up to 0.7 eV, and the standard errors leave that out.", "A stack has a gap if r²SCAN gives it over 0.3 eV at its one k-point. The others are averaged in, and the mean is unsound if they are the majority.", "By our own rule, a cell is partly crystallised if its cations' strongest Bragg peak is over half a perfect crystal's. Glassy ones have 0.15 to 0.4 of it, and some lie between.", "The hybrid's gaps of these glasses can miss those of real films by about 2 eV either way. Silica's is 9.9 eV against a measured 8.9 (Afanas'ev and Stesmans, 2000)."], "against_photoemission": "This very pair wasn't compared. In the check's Si₀.₆Hf₀.₄O₂ on Si, the insulator's conduction edge over the channel's valence edge is 0.28 eV above one group's measured value, and the barrier for holes is 1.22 eV above one group's measured value. In the check's SiO₂ on Si, the insulator's conduction edge over the channel's valence edge is 0.11 eV below the median of 3 series of measurements (whose values span 0.2 eV), and the barrier for holes is 1.13 eV above the median of 5 series of measurements (whose values span 0.5 eV). This design may miss by another amount.", "this_stack": {"electron_barrier_ev": 1.68, "hole_barrier_ev": 4.107, "r2scan_gap_at_one_k_point_ev": 1.116}, "mean_of_all_stacks": {"electron_barrier_ev": 1.823, "hole_barrier_ev": 3.963, "percent_with_a_gap": 80.0}, "partly_crystallised": false, "strongest_bragg_peak_of_the_cations": 0.17, "mean_atom_of_the_channel_faces": {"bonds_to_insulator_anions": 2.0, "bonds_to_insulator_cations": 0.0, "bonds_along_the_face": 0.0, "share_with_under_four_bonds": 0.0}, "largest_force_left_ev_angstrom": 0.107, "quench_ps": 13.8, "structure_from_learned_potential": {"lattice_angstrom": [[10.88, 0.0, 0.0], [0.0, 10.88, 0.0], [0.0, 0.0, 34.507]], "sites_fractional": [["Si", 0.9718, 0.979, 0.3953], ["Si", 0.2786, 0.2615, 0.3912], ["Si", 0.0215, 0.5261, 0.4032], ["Si", 0.2411, 0.7309, 0.3949], ["Si", 0.5156, 0.0302, 0.3921], ["Si", 0.7368, 0.2274, 0.3903], ["Si", 0.4789, 0.4841, 0.3912], ["Si", 0.7671, 0.7631, 0.3962], ["Si", 0.1154, 0.3695, 0.3608], ["Si", 0.3799, 0.1274, 0.3498], ["Si", 0.1243, 0.8743, 0.3578], ["Si", 0.3739, 0.6257, 0.3525], ["Si", 0.6265, 0.3748, 0.3546], ["Si", 0.8738, 0.117, 0.3523], ["Si", 0.6186, 0.8695, 0.3582], ["Si", 0.879, 0.6233, 0.3584], ["Si", 0.9992, 0.2492, 0.3166], ["Si", 0.2468, 0.9971, 0.3159], ["Si", 0.0015, 0.7493, 0.3167], ["Si", 0.2428, 0.4951, 0.3168], ["Si", 0.5043, 0.2548, 0.3131], ["Si", 0.7438, 0.9931, 0.3155], ["Si", 0.4999, 0.7506, 0.3154], ["Si", 0.7533, 0.5016, 0.3169], ["Si", 0.125, 0.125, 0.2759], ["Si", 0.375, 0.375, 0.2759], ["Si", 0.125, 0.625, 0.2759], ["Si", 0.375, 0.875, 0.2759], ["Si", 0.625, 0.125, 0.2759], ["Si", 0.875, 0.375, 0.2759], ["Si", 0.625, 0.625, 0.2759], ["Si", 0.875, 0.875, 0.2759], ["Si", 0.0, 0.0, 0.2365], ["Si", 0.25, 0.25, 0.2365], ["Si", 0.0, 0.5, 0.2365], ["Si", 0.25, 0.75, 0.2365], ["Si", 0.5, 0.0, 0.2365], ["Si", 0.75, 0.25, 0.2365], ["Si", 0.5, 0.5, 0.2365], ["Si", 0.75, 0.75, 0.2365], ["Si", 0.125, 0.375, 0.1971], ["Si", 0.375, 0.125, 0.1971], ["Si", 0.125, 0.875, 0.1971], ["Si", 0.375, 0.625, 0.1971], ["Si", 0.625, 0.375, 0.1971], ["Si", 0.875, 0.125, 0.1971], ["Si", 0.625, 0.875, 0.1971], ["Si", 0.875, 0.625, 0.1971], ["Si", 0.0, 0.25, 0.1576], ["Si", 0.25, 0.0, 0.1576], ["Si", 0.0, 0.75, 0.1576], ["Si", 0.25, 0.5, 0.1576], ["Si", 0.5, 0.25, 0.1576], ["Si", 0.75, 0.0, 0.1576], ["Si", 0.5, 0.75, 0.1576], ["Si", 0.75, 0.5, 0.1576], ["Si", 0.125, 0.125, 0.1182], ["Si", 0.375, 0.375, 0.1182], ["Si", 0.125, 0.625, 0.1182], ["Si", 0.375, 0.875, 0.1182], ["Si", 0.625, 0.125, 0.1182], ["Si", 0.875, 0.375, 0.1182], ["Si", 0.625, 0.625, 0.1182], ["Si", 0.875, 0.875, 0.1182], ["Si", 0.9994, 0.0064, 0.0786], ["Si", 0.2471, 0.2508, 0.0785], ["Si", 0.0047, 0.495, 0.0784], ["Si", 0.2476, 0.7505, 0.0803], ["Si", 0.5083, 0.9981, 0.0797], ["Si", 0.7481, 0.2497, 0.0768], ["Si", 0.502, 0.5013, 0.0775], ["Si", 0.7505, 0.7457, 0.0786], ["Si", 0.1226, 0.3704, 0.0356], ["Si", 0.3865, 0.1309, 0.0435], ["Si", 0.1334, 0.8845, 0.0419], ["Si", 0.366, 0.6255, 0.0404], ["Si", 0.6292, 0.3797, 0.0358], ["Si", 0.8751, 0.1255, 0.0364], ["Si", 0.6315, 0.8748, 0.0386], ["Si", 0.8779, 0.6174, 0.0402], ["Si", 0.9815, 0.2618, 0.9941], ["Si", 0.287, 0.9883, 0.0053], ["Si", 0.9928, 0.7663, 0.0083], ["Si", 0.2642, 0.485, 0.998], ["Si", 0.4769, 0.2739, 0.0003], ["Si", 0.783, 0.9709, 0.9974], ["Si", 0.4766, 0.7685, 0.0048], ["Si", 0.7809, 0.4786, 0.9956], ["O", 0.1399, 0.6185, 0.4029], ["O", 0.8486, 0.6594, 0.7716], ["Si", 0.7457, 0.7188, 0.484], ["Ba", 0.1609, 0.9118, 0.4792], ["O", 0.1638, 0.8249, 0.6929], ["O", 0.0032, 0.5156, 0.4514], ["O", 0.5632, 0.2645, 0.7483], ["O", 0.4014, 0.2716, 0.65], ["Si", 0.616, 0.1339, 0.7304], ["O", 0.283, 0.3743, 0.5262], ["O", 0.7846, 0.2236, 0.8639], ["O", 0.8143, 0.5794, 0.7008], ["Ba", 0.4736, 0.6983, 0.8514], ["O", 0.0395, 0.478, 0.8197], ["Si", 0.8339, 0.5348, 0.7442], ["O", 0.0096, 0.0337, 0.4363], ["O", 0.9275, 0.4741, 0.5237], ["O", 0.0613, 0.7085, 0.9711], ["Si", 0.5912, 0.3811, 0.7766], ["O", 0.2201, 0.1818, 0.9001], ["O", 0.5509, 0.0179, 0.754], ["O", 0.9581, 0.4499, 0.7491], ["O", 0.3217, 0.0713, 0.4976], ["O", 0.385, 0.7876, 0.639], ["O", 0.6794, 0.079, 0.814], ["Si", 0.3395, 0.5347, 0.7604], ["O", 0.8813, 0.3714, 0.9811], ["Ba", 0.7854, 0.0546, 0.4702], ["O", 0.5162, 0.2149, 0.96], ["O", 0.7047, 0.4609, 0.7579], ["O", 0.1686, 0.3332, 0.659], ["Ba", 0.854, 0.4562, 0.8695], ["O", 0.2091, 0.4521, 0.7623], ["O", 0.5401, 0.5398, 0.9078], ["O", 0.6935, 0.8506, 0.4958], ["O", 0.6892, 0.6459, 0.829], ["O", 0.7276, 0.0424, 0.5726], ["O", 0.7282, 0.5503, 0.9572], ["Si", 0.3534, 0.4552, 0.5582], ["Ba", 0.5357, 0.0042, 0.9249], ["O", 0.87, 0.2466, 0.592], ["Ba", 0.3948, 0.8224, 0.7237], ["O", 0.8628, 0.8758, 0.4075], ["O", 0.5081, 0.5322, 0.4338], ["Ba", 0.5875, 0.5157, 0.6814], ["O", 0.1975, 0.7348, 0.9104], ["Si", 0.0699, 0.4061, 0.7807], ["O", 0.7611, 0.1209, 0.7297], ["Si", 0.1897, 0.6851, 0.5523], ["O", 0.494, 0.9141, 0.8203], ["Ba", 0.4665, 0.187, 0.5459], ["Si", 0.1538, 0.1103, 0.9343], ["O", 0.0081, 0.583, 0.9088], ["Si", 0.1173, 0.6322, 0.9344], ["O", 0.593, 0.8745, 0.6073], ["Ba", 0.8068, 0.8387, 0.7022], ["O", 0.2391, 0.1797, 0.5991], ["O", 0.2509, 0.0769, 0.9692], ["Si", 0.8087, 0.164, 0.5576], ["Ba", 0.5141, 0.764, 0.5401], ["O", 0.2692, 0.1985, 0.4345], ["O", 0.2878, 0.7624, 0.4377], ["Si", 0.5388, 0.2087, 0.6515], ["O", 0.2928, 0.4241, 0.6015], ["Ba", 0.92, 0.0778, 0.7918], ["Si", 0.1166, 0.9429, 0.7192], ["Si", 0.6554, 0.2003, 0.8441], ["O", 0.44, 0.0184, 0.433], ["Ba", 0.4066, 0.3451, 0.908], ["O", 0.8967, 0.7021, 0.4903], ["O", 0.8788, 0.81, 0.8314], ["Si", 0.9794, 0.5778, 0.4958], ["Ba", 0.2067, 0.9261, 0.6181], ["O", 0.5892, 0.7693, 0.6798], ["Ba", 0.7272, 0.4636, 0.5743], ["O", 0.3671, 0.3816, 0.3993], ["O", 0.796, 0.2741, 0.4298], ["O", 0.5492, 0.1051, 0.6173], ["O", 0.1099, 0.9688, 0.9211], ["O", 0.4978, 0.4298, 0.5565], ["Ba", 0.087, 0.7236, 0.8005], ["O", 0.6772, 0.6151, 0.5098], ["O", 0.647, 0.3067, 0.651], ["Si", 0.3835, 0.1332, 0.46], ["O", 0.0792, 0.258, 0.7793], ["O", 0.3859, 0.8825, 0.9889], ["Ba", 0.247, 0.2173, 0.7212], ["O", 0.3204, 0.6013, 0.549], ["O", 0.0817, 0.0577, 0.6902], ["O", 0.6692, 0.7486, 0.912], ["O", 0.7476, 0.0041, 0.9542], ["O", 0.3714, 0.3814, 0.9876], ["O", 0.5728, 0.6386, 0.6144], ["Si", 0.2681, 0.295, 0.6266], ["Ba", 0.6597, 0.4008, 0.4735], ["Si", 0.5328, 0.7645, 0.6361], ["O", 0.0419, 0.1893, 0.9565], ["O", 0.2149, 0.5325, 0.9548], ["O", 0.7085, 0.2467, 0.5339], ["O", 0.1222, 0.6692, 0.5929], ["Ba", 0.0728, 0.2788, 0.5436], ["O", 0.0003, 0.9035, 0.7468], ["Ba", 0.8827, 0.8393, 0.9073], ["O", 0.7276, 0.6961, 0.4366], ["Si", 0.6046, 0.9624, 0.795], ["O", 0.1132, 0.6346, 0.5123], ["O", 0.6341, 0.119, 0.4026], ["Si", 0.6661, 0.0047, 0.6136], ["Si", 0.2011, 0.8767, 0.8936], ["O", 0.7598, 0.0055, 0.6487], ["O", 0.7007, 0.852, 0.7822], ["O", 0.4892, 0.2281, 0.4717], ["O", 0.6293, 0.3294, 0.8185], ["Ba", 0.8949, 0.2022, 0.6654], ["O", 0.4597, 0.4544, 0.7786], ["O", 0.8891, 0.8622, 0.9915], ["Si", 0.776, 0.7388, 0.8068], ["O", 0.2378, 0.8236, 0.5459], ["O", 0.5338, 0.1251, 0.691], ["Ba", 0.1935, 0.5914, 0.6582], ["O", 0.1431, 0.8873, 0.8507], ["Si", 0.6171, 0.6315, 0.9348], ["Ba", 0.3066, 0.0626, 0.832], ["O", 0.3686, 0.5629, 0.7154], ["O", 0.5292, 0.1731, 0.8672], ["O", 0.5273, 0.6878, 0.9691], ["O", 0.3418, 0.9182, 0.8922], ["O", 0.9159, 0.1117, 0.5295], ["O", 0.2306, 0.9893, 0.7478], ["Ba", 0.2907, 0.5146, 0.4637], ["O", 0.3273, 0.6574, 0.786]]}, "structure_after_r2scan": {"lattice_angstrom": [[10.88, 0.0, 0.0], [0.0, 10.88, 0.0], [0.0, 0.0, 34.507]], "sites_fractional": [["Si", 0.9729, 0.9794, 0.3944], ["Si", 0.2795, 0.2617, 0.3909], ["Si", 0.0225, 0.5287, 0.402], ["Si", 0.2427, 0.7315, 0.3938], ["Si", 0.5189, 0.0313, 0.3911], ["Si", 0.7392, 0.2277, 0.3894], ["Si", 0.4787, 0.4837, 0.3906], ["Si", 0.7676, 0.7651, 0.3954], ["Si", 0.1146, 0.3681, 0.3611], ["Si", 0.3808, 0.1281, 0.3496], ["Si", 0.1257, 0.8752, 0.3576], ["Si", 0.3747, 0.6251, 0.3519], ["Si", 0.627, 0.375, 0.3546], ["Si", 0.8749, 0.1167, 0.3516], ["Si", 0.6185, 0.8692, 0.3578], ["Si", 0.8784, 0.6242, 0.358], ["Si", 0.9995, 0.2491, 0.3161], ["Si", 0.2478, 0.9979, 0.3155], ["Si", 0.0021, 0.7499, 0.3165], ["Si", 0.2424, 0.4942, 0.3168], ["Si", 0.5048, 0.2554, 0.3129], ["Si", 0.7437, 0.993, 0.3151], ["Si", 0.5001, 0.7503, 0.3149], ["Si", 0.753, 0.5017, 0.3165], ["Si", 0.125, 0.125, 0.2759], ["Si", 0.375, 0.375, 0.2759], ["Si", 0.125, 0.625, 0.2759], ["Si", 0.375, 0.875, 0.2759], ["Si", 0.625, 0.125, 0.2759], ["Si", 0.875, 0.375, 0.2759], ["Si", 0.625, 0.625, 0.2759], ["Si", 0.875, 0.875, 0.2759], ["Si", 0.0, 0.0, 0.2365], ["Si", 0.25, 0.25, 0.2365], ["Si", 0.0, 0.5, 0.2365], ["Si", 0.25, 0.75, 0.2365], ["Si", 0.5, 0.0, 0.2365], ["Si", 0.75, 0.25, 0.2365], ["Si", 0.5, 0.5, 0.2365], ["Si", 0.75, 0.75, 0.2365], ["Si", 0.125, 0.375, 0.1971], ["Si", 0.375, 0.125, 0.1971], ["Si", 0.125, 0.875, 0.1971], ["Si", 0.375, 0.625, 0.1971], ["Si", 0.625, 0.375, 0.1971], ["Si", 0.875, 0.125, 0.1971], ["Si", 0.625, 0.875, 0.1971], ["Si", 0.875, 0.625, 0.1971], ["Si", 0.0, 0.25, 0.1576], ["Si", 0.25, 0.0, 0.1576], ["Si", 0.0, 0.75, 0.1576], ["Si", 0.25, 0.5, 0.1576], ["Si", 0.5, 0.25, 0.1576], ["Si", 0.75, 0.0, 0.1576], ["Si", 0.5, 0.75, 0.1576], ["Si", 0.75, 0.5, 0.1576], ["Si", 0.125, 0.125, 0.1182], ["Si", 0.375, 0.375, 0.1182], ["Si", 0.125, 0.625, 0.1182], ["Si", 0.375, 0.875, 0.1182], ["Si", 0.625, 0.125, 0.1182], ["Si", 0.875, 0.375, 0.1182], ["Si", 0.625, 0.625, 0.1182], ["Si", 0.875, 0.875, 0.1182], ["Si", 0.9994, 0.0053, 0.0784], ["Si", 0.2465, 0.2509, 0.0785], ["Si", 0.0032, 0.4957, 0.0783], ["Si", 0.2469, 0.7511, 0.0803], ["Si", 0.5065, 0.9991, 0.0797], ["Si", 0.7479, 0.2498, 0.077], ["Si", 0.5019, 0.5011, 0.0778], ["Si", 0.7506, 0.7454, 0.0784], ["Si", 0.1206, 0.3703, 0.0357], ["Si", 0.3838, 0.1303, 0.043], ["Si", 0.1306, 0.8817, 0.0408], ["Si", 0.3657, 0.6249, 0.041], ["Si", 0.6274, 0.3789, 0.036], ["Si", 0.8728, 0.1243, 0.0366], ["Si", 0.6287, 0.8741, 0.039], ["Si", 0.8764, 0.6162, 0.0392], ["Si", 0.9796, 0.26, 0.9948], ["Si", 0.2851, 0.9856, 0.0052], ["Si", 0.9883, 0.7662, 0.0066], ["Si", 0.2625, 0.4866, 0.9991], ["Si", 0.4742, 0.2754, 0.0003], ["Si", 0.7767, 0.9719, 0.9979], ["Si", 0.476, 0.7662, 0.0052], ["Si", 0.7792, 0.4752, 0.9956], ["O", 0.1427, 0.6182, 0.4019], ["O", 0.8381, 0.6638, 0.7709], ["Si", 0.7432, 0.7235, 0.4834], ["Ba", 0.1688, 0.9177, 0.4765], ["O", 0.1578, 0.8284, 0.6933], ["O", 0.0029, 0.5216, 0.4506], ["O", 0.5565, 0.268, 0.7467], ["O", 0.3995, 0.2767, 0.6512], ["Si", 0.6094, 0.1357, 0.7306], ["O", 0.283, 0.3804, 0.5269], ["O", 0.7785, 0.2316, 0.8618], ["O", 0.7981, 0.5871, 0.7001], ["Ba", 0.4619, 0.6999, 0.854], ["O", 0.0262, 0.4834, 0.8173], ["Si", 0.8223, 0.5411, 0.7432], ["O", 0.0105, 0.0343, 0.4357], ["O", 0.9267, 0.48, 0.523], ["O", 0.046, 0.7164, 0.966], ["Si", 0.5817, 0.384, 0.7756], ["O", 0.2139, 0.1779, 0.8995], ["O", 0.5437, 0.0224, 0.7549], ["O", 0.9492, 0.4596, 0.7459], ["O", 0.3315, 0.0716, 0.4974], ["O", 0.379, 0.7971, 0.6383], ["O", 0.6718, 0.0809, 0.815], ["Si", 0.3297, 0.5402, 0.7598], ["O", 0.8789, 0.3679, 0.9806], ["Ba", 0.7897, 0.0583, 0.4699], ["O", 0.5118, 0.2196, 0.9591], ["O", 0.6966, 0.4631, 0.7575], ["O", 0.1666, 0.3391, 0.6593], ["Ba", 0.8423, 0.4645, 0.8699], ["O", 0.1992, 0.4577, 0.7608], ["O", 0.5338, 0.5364, 0.9082], ["O", 0.6923, 0.8559, 0.4951], ["O", 0.6693, 0.6487, 0.8254], ["O", 0.7255, 0.0496, 0.5715], ["O", 0.7257, 0.5443, 0.9564], ["Si", 0.3521, 0.4626, 0.5589], ["Ba", 0.5227, 0.0078, 0.9283], ["O", 0.8655, 0.2541, 0.5931], ["Ba", 0.3884, 0.8278, 0.7247], ["O", 0.8634, 0.8773, 0.4068], ["O", 0.5084, 0.5322, 0.4334], ["Ba", 0.5758, 0.5236, 0.6806], ["O", 0.1852, 0.7304, 0.9063], ["Si", 0.0576, 0.4132, 0.7782], ["O", 0.7548, 0.122, 0.7302], ["Si", 0.1874, 0.6926, 0.5516], ["O", 0.4876, 0.9114, 0.8195], ["Ba", 0.4671, 0.1968, 0.545], ["Si", 0.1505, 0.1067, 0.9345], ["O", 0.0106, 0.5628, 0.9087], ["Si", 0.1116, 0.629, 0.9336], ["O", 0.588, 0.8845, 0.6069], ["Ba", 0.7977, 0.8482, 0.7032], ["O", 0.2383, 0.1868, 0.5995], ["O", 0.2535, 0.0702, 0.9672], ["Si", 0.8053, 0.1744, 0.5578], ["Ba", 0.5105, 0.7732, 0.5392], ["O", 0.2726, 0.1957, 0.434], ["O", 0.2898, 0.7618, 0.4368], ["Si", 0.5367, 0.2133, 0.6526], ["O", 0.2921, 0.4307, 0.6023], ["Ba", 0.9133, 0.0845, 0.7931], ["Si", 0.1106, 0.9477, 0.719], ["Si", 0.6467, 0.2041, 0.8443], ["O", 0.4448, 0.0194, 0.4323], ["Ba", 0.3958, 0.347, 0.9089], ["O", 0.894, 0.706, 0.4898], ["O", 0.8682, 0.8024, 0.8331], ["Si", 0.9787, 0.5835, 0.4949], ["Ba", 0.1981, 0.9334, 0.6181], ["O", 0.5814, 0.7796, 0.6797], ["Ba", 0.7249, 0.4765, 0.5736], ["O", 0.3654, 0.3833, 0.3994], ["O", 0.7993, 0.2741, 0.429], ["O", 0.5509, 0.1163, 0.6168], ["O", 0.1044, 0.9663, 0.9207], ["O", 0.4964, 0.4389, 0.5576], ["Ba", 0.0768, 0.7276, 0.8006], ["O", 0.6733, 0.6207, 0.5094], ["O", 0.6443, 0.3119, 0.6543], ["Si", 0.3894, 0.1343, 0.4593], ["O", 0.0647, 0.2654, 0.7755], ["O", 0.3838, 0.8792, 0.9887], ["Ba", 0.2391, 0.223, 0.7215], ["O", 0.3172, 0.6078, 0.5495], ["O", 0.0778, 0.0603, 0.6888], ["O", 0.6694, 0.7393, 0.9106], ["O", 0.7393, 0.0034, 0.9543], ["O", 0.3681, 0.383, 0.9873], ["O", 0.5672, 0.6491, 0.6142], ["Si", 0.2671, 0.3012, 0.6272], ["Ba", 0.6655, 0.4052, 0.4714], ["Si", 0.5267, 0.7751, 0.6358], ["O", 0.0415, 0.1859, 0.9573], ["O", 0.2132, 0.5396, 0.9563], ["O", 0.7056, 0.2584, 0.5346], ["O", 0.1188, 0.6796, 0.5923], ["Ba", 0.0701, 0.2905, 0.5454], ["O", 0.9939, 0.9113, 0.7467], ["Ba", 0.8732, 0.8458, 0.9095], ["O", 0.7268, 0.6993, 0.4361], ["Si", 0.5987, 0.9646, 0.7956], ["O", 0.1121, 0.6403, 0.5118], ["O", 0.638, 0.1183, 0.4019], ["Si", 0.6647, 0.0129, 0.6128], ["Si", 0.1932, 0.8753, 0.8924], ["O", 0.7602, 0.0116, 0.6475], ["O", 0.6986, 0.8593, 0.7819], ["O", 0.4933, 0.2322, 0.4704], ["O", 0.6134, 0.3294, 0.8175], ["Ba", 0.8882, 0.2087, 0.6668], ["O", 0.4496, 0.4558, 0.7759], ["O", 0.8835, 0.8636, 0.9912], ["Si", 0.7647, 0.7402, 0.8066], ["O", 0.2368, 0.8303, 0.5447], ["O", 0.5314, 0.1225, 0.6904], ["Ba", 0.1901, 0.5992, 0.658], ["O", 0.1376, 0.8941, 0.8493], ["Si", 0.6142, 0.6267, 0.935], ["Ba", 0.3062, 0.0639, 0.8332], ["O", 0.3587, 0.5726, 0.715], ["O", 0.5226, 0.1745, 0.868], ["O", 0.526, 0.6887, 0.9684], ["O", 0.3358, 0.9121, 0.8914], ["O", 0.9138, 0.1251, 0.5296], ["O", 0.2251, 0.9953, 0.7471], ["Ba", 0.2928, 0.5198, 0.4638], ["O", 0.3177, 0.6606, 0.7864]]}, "definitions": "The barrier for holes is the channel's valence edge less the insulator's, and that for electrons is the insulator's conduction edge less the channel's. By our own rule, the glass's valence edge passes over one filled level for every 20 anions, which in oxides usually puts it 0.2 to 0.7 eV under the highest, and with nitrogen can put it further. Its conduction edge passes over up to as many empty levels that are spread over fewer than ten atoms.", "run_times": ["r²SCAN and HSE06 on the channel's crystal in our DFT code (8 atoms): 26 s on 16 vCPUs (Intel Xeon).", "melt, quench and vibrations of the glass with PET-MAD, 6 runs (105 atoms): 1,019 to 1,570 s each on 4 vCPUs (AMD EPYC, Intel Xeon).", "r²SCAN relaxation of the glass in our DFT code, 6 runs (105 atoms): 133 to 418 s each on 16 vCPUs (AMD EPYC).", "levels of the glass in our DFT code, once with HSE06 and twice with dielectric-dependent PBE0, 6 runs (105 atoms): 228 to 705 s each on 16 vCPUs (AMD EPYC, Intel Xeon).", "melt and quench of the insulator on the channel with PET-MAD, 10 runs (219 atoms): 953 to 1,199 s each on 16 vCPUs (AMD EPYC, Intel Xeon).", "r²SCAN relaxation of the stack in our DFT code, 10 runs (219 atoms): 134 to 570 s each on 16 vCPUs (AMD EPYC, Intel Xeon)."]}